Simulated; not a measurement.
{"formula": "Li2FeW2O8", "space_group": "P-1", "property": "magnetic ground state among collinear orders", "method": {"name": "r²SCAN+U (U = 2.5 eV on Fe and 3 eV on W)", "program": "dft", "known_error": "On oxides and halides with a U in our tests, it told rightly whether a magnet has a net moment or is an antiferromagnet in 158 of 184, missed measured ordered moments by 0.3 μB on average, and gave an order to 10 of 11 that really have none. Its competing phases and elements may have used any of our builds. Put on one zero, their energies agreed within 0.13 meV per atom in nine of ten, but about one magnetic run in fifty ended in another state."}, "notes": ["The moments are spins alone, and a site's is that within a sphere whose radius is about 0.4 of its atom's shortest bond.", "The values with spin–orbit coupling rest on a further run, with no atom moved and the spins started along c. All the others leave it out.", "In our tests on oxides, the gap in r²SCAN with a U missed measured ones by 0.5 eV on average, and was about as often too wide as too narrow."], "caution": "Some of these results are doubtful; see the notes after them.", "structure": {"cell": {"a": 4.928, "b": 5.664, "c": 5.922, "alpha": 69.49, "beta": 88.11, "gamma": 64.43}, "sites": [["Li", "2i", 0.4558, 0.0716, 0.2551], ["Fe", "1a", 0, 0, 0], ["W", "2i", 0.2298, 0.5344, 0.6641], ["O", "2i", 0.1761, 0.2793, 0.4556], ["O", "2i", 0.2262, 0.2413, 0.9213], ["O", "2i", 0.2666, 0.7477, 0.8058], ["O", "2i", 0.3343, 0.7217, 0.3376]], "relaxed_in": "r²SCAN+U (U = 2.5 eV on Fe and 3 eV on W)", "starting_structure": "a calculated one from the Materials Project"}, "values": {"magnetic_order": "antiferromagnetic", "kind_of_order_is_decided_in_this_method": true, "net_moment_μB_per_formula_unit": 0.0, "site_moments_μB": {"Fe": [3.42, -3.42]}, "with_spin_orbit": {"sizes_of_spin_moments_μB": {"Fe": 3.42}}, "without_it_on_the_same_k_points": {"sizes_of_spin_moments_μB": {"Fe": 3.42}}, "list_of_orders": [{"order": "the ground state's order (spins opposed in all of the Fe–Fe pairs at 4.93 Å, none at 5.66 Å, all at 5.68 Å and none at 5.92 Å)", "energy_meV_per_magnetic_atom": -1.9}, {"order": "spins opposed in all of the Fe–Fe pairs at 4.93 Å, all at 5.66 Å, none at 5.68 Å and all at 5.92 Å", "energy_meV_per_magnetic_atom": -1.8}, {"order": "spins opposed in none of the Fe–Fe pairs at 4.93 Å, all at 5.66 Å, all at 5.68 Å and none at 5.92 Å", "energy_meV_per_magnetic_atom": -1.6}, {"order": "spins opposed in none of the Fe–Fe pairs at 4.93 Å, none at 5.66 Å, none at 5.68 Å and all at 5.92 Å", "energy_meV_per_magnetic_atom": -1.0}, {"order": "parallel spins", "energy_meV_per_magnetic_atom": 0}]}, "ground_state": {"method": "r²SCAN+U", "program": "dft", "energy_above_hull_meV_per_atom": 0}, "notes_on_the_results": {"notes": ["By their coarse meshes of k-points, the list's energies can be several meV off.", "Spins are opposed in all of the Fe–Fe pairs at 4.93 Å and in none at 5.66 Å. The spins form alternating (100) layers, 4.4 Å apart.", "This is the lowest state found from nine collinear starts. The list's distances and energies, per Fe, are from rougher runs with fewer k-points, on the structure relaxed from parallel spins. With the full k-points, and relaxed only where that promised a gain, this state lies 1.8 meV per Fe below parallel spins. Relaxing this order promised next to no gain, so its structure is the one to which the parallel start relaxed. The list leaves out further states, from −0.6 up.", "The electrons with a U may settle in several states, and this is the lowest that a search found in this cell."]}}